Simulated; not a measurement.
{"formula": "GdMg2Ag", "space_group": "Fm-3m", "property": "altermagnetism and spin splitting", "method": {"name": "r²SCAN", "program": "dft", "known_error": "Its classing of a given order agreed with a second analysis for all 137 antiferromagnets in our tests, so it is as sure as the calculated order and structure."}, "notes": ["The remaining notes are on the crystal's structure and ground state.", "A real form can lie above another if it is made at high pressure or temperature. DFT can also misrank two forms, as r²SCAN puts rutile above anatase, and hcp Co above bcc.", "r²SCAN can choose the wrong magnetic order in a metal."], "caution": "The crystal's structure or ground state is in some doubt; see the notes after the results.", "structure": {"cell": {"a": 7.062}, "sites": [["Gd", "4a", 0, 0, 0], ["Mg", "8c", 0.25, 0.25, 0.25], ["Ag", "4b", 0.5, 0.5, 0.5]], "relaxed_in": "r²SCAN", "starting_structure": "a calculated one from the Materials Project"}, "values": {"is_altermagnet": false, "largest_spin_moment_within_a_sphere_μB": 7.37}, "ground_state": {"method": "r²SCAN", "program": "dft", "energy_above_hull_meV_per_atom": 134, "magnetic_order": "antiferromagnetic"}, "notes_on_the_results": {"notes": ["In the calculated order, spins are opposed in 2/3 of the Gd–Gd pairs at 4.99 Å and in none at 7.06 Å. The real crystal's pattern can be another.", "It isn't an altermagnet, since a translation takes one spin's atoms to the other's, which makes the two spins' bands the same at every k-point. None of the orders that were searched is one.", "The remaining notes are on the crystal's structure and ground state.", "Another structure of this formula, one from Alexandria in space group Cmcm, lies 131 meV per atom below the crystal.", "In its magnetic order, a distortion strains the crystal by up to 1.4%, which is averaged out in the structure that is given."]}}